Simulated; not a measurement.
{"formula": "Ta6Nb5Pt", "space_group": "Immm", "property": "orbital make-up of the electronic states", "method": {"name": "r²SCAN, with Löwdin's projections of the states", "program": "our DFT code", "known_error": "In our tests on 61 crystals, our DFT code and VASP agreed within 0.05 eV on a centre and 1 point on a share nine times in ten, but another choice of orbitals often changes a share by 10 to 60% of itself, and typically moves a centre by 0.1 eV, or by 0.3 for an early metal's d and 0.7 for a metal's p."}, "notes": ["Our DFT code projects the states on free atoms' orbitals, made orthogonal by Löwdin's method, and our own script averages over energy, so counts and shares are approximate.", "A shell's centre is the mean energy of the middle 80% of its filled states, over all its element's atoms, and its marks are the means around their 10% and 90% points. Its count includes its share of the bonds, so a formally empty shell has one too.", "Energies are from the Fermi level, and states are counted down to −12 eV, or −17 for Ta 5d and Nb 4d. A shell may have gaps between its marks, so its centre is a mean and needn't be a level. Weight in a distant band can pull a mark far out, and the centre too.", "Densities of states are of both spins, and are converged to about 5%, except beside narrow peaks and in dips. Those at the Fermi level are averaged over about 0.1 eV, so beside a steep edge they take in its tail.", "The rest of the states lies in shells that aren't named, such as most elements' outer s, or in no orbital, as between the atoms. Most metals' empty p shells aren't projected on, so their neighbours' counts and shares take in part of that weight.", "These states are calculated without spin–orbit coupling, which would split Pt 5d and Ta 5d."], "values": {"filled_shells": {"Ta 5d": {"electrons_per_atom": 3.9, "centre_eV": -1.87, "lower_mark_eV": -4.2, "upper_mark_eV": -0.4}, "Nb 4d": {"electrons_per_atom": 4.4, "centre_eV": -1.79, "lower_mark_eV": -3.8, "upper_mark_eV": -0.4}, "Pt 5d": {"electrons_per_atom": 8.7, "centre_eV": -4.37, "lower_mark_eV": -5.1, "upper_mark_eV": -2.3}}, "states_at_the_fermi_level_per_eV_per_atom": 0.88, "mean_states_per_eV_per_atom_in_ranges_from_the_fermi_level": {"−1.5 to 0 eV": 1.32, "−0.3 to 0 eV": 0.96, "0 to 0.3 eV": 0.8, "0 to 1.5 eV": 0.64}, "shares_at_the_fermi_level_percent": {"Nb 4d": 43, "Ta 5d": 41, "Pt 5d": 2, "the rest": 15}, "states_at_the_fermi_level_per_eV_per_atom_of_its_element": {"Ta 5d": 0.72, "Nb 4d": 0.91, "Pt 5d": 0.18}}, "structure": {"cell": {"a": 4.686, "b": 6.552, "c": 13.8}, "sites": [["Ta", "4g", 0, 0.2483, 0], ["Ta", "8l", 0, 0.2519, 0.3326], ["Nb", "2b", 0, 0.5, 0.5], ["Nb", "4i", 0, 0, 0.1656], ["Nb", "4j", 0.5, 0, 0.3347], ["Pt", "2c", 0.5, 0.5, 0]], "relaxed_in": "r²SCAN", "starting_structure": "a calculated one from the Alexandria database"}, "ground_state": {"method": "r²SCAN", "program": "our DFT code", "energy_above_hull_meV_per_atom": 10, "magnetic_order": "none"}, "notes_on_the_results": {"notes": ["Within 1.5 eV of the Fermi level the density of states, per eV and atom and averaged over about 0.1 eV, is highest (1.52) at −1.25 eV. It stays above half of that from −1.88 to +0.18 eV, which reaches beyond those 1.5 eV. Within 1.5 eV of the Fermi level it is lowest (0.45) at +1.40 eV."]}, "run_times": {"this_property": ["Our DFT code, r²SCAN single point with density of states (12 atoms, 8×8×8 k-mesh, 15×15×15 k-mesh for the density of states): 66 s on 16 vCPUs (AMD EPYC)."]}}